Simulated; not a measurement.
{"formula": "SrMn3(P2O7)2", "space_group": "P2_1/c", "property": "dielectric response", "method": {"name": "r²SCAN+U (U = 1.7 eV on Mn) finite displacements for the vibrations and the Born charges, by forces and Berry phases, and HSE06 perturbation theory for the electronic permittivity, at 0 K, in its magnetic order", "program": "dft", "known_error": "In our tests of this method on magnetic insulators in which HSE06 gave a value, most of them with a U, the electronic permittivity was typically 5% from the measured one (12 crystals, whose mean errors reached 10%), and the static one typically 7% (15, many measured at room temperature, whose mean errors reached 21%)."}, "notes": ["Perturbation theory here doesn't take r²SCAN with spin, so the electronic permittivity is HSE06's, on the same structure.", "The indices and the reflectance, at normal incidence, hold well below the gap and above the vibrations, and the polarisability is by Clausius and Mossotti's relation. A single permittivity is a mean over directions, and the single index and the reflectance follow from the mean electronic permittivity. The principal indices are listed lowest first, and the birefringence is their spread.", "Tensors have x along a and y in the plane of a and b, and a Born tensor is that of the atom at its site's listed position, with a row for each direction of the field. An element's sites are numbered in the structure's order.", "The listed frequencies are harmonic, at Γ and transverse, with each degenerate set given once. Stability away from Γ wasn't calculated.", "The remaining notes are on the crystal's structure and ground state.", "In our tests on oxides of divalent Mn or Ni, the gap in r²SCAN with a U was mostly too narrow, by up to 1.8 eV.", "r²SCAN+U can choose the wrong magnetic order, or give one to a crystal that really has none."], "caution": "The crystal's structure or ground state is in some doubt; see the notes after the results.", "structure": {"cell": {"a": 7.69, "b": 7.819, "c": 9.662, "beta": 111.68}, "sites": [["Sr", "2a", 0, 0, 0], ["Mn", "2b", 0.5, 0, 0], ["Mn", "4e", 0.3078, 0.1201, 0.4668], ["P", "4e", 0.106, 0.061, 0.7044], ["P", "4e", 0.3803, 0.7044, 0.1925], ["O", "4e", 0.0889, 0.5212, 0.8], ["O", "4e", 0.1213, 0.1833, 0.5884], ["O", "4e", 0.1819, 0.6227, 0.1776], ["O", "4e", 0.2298, 0.117, 0.864], ["O", "4e", 0.3309, 0.8735, 0.1113], ["O", "4e", 0.4666, 0.5815, 0.1132], ["O", "4e", 0.4907, 0.7143, 0.359]], "relaxed_in": "r²SCAN+U (U = 1.7 eV on Mn)", "starting_structure": "a measured one from the Crystallography Open Database"}, "values": {"static_permittivity": 7.86, "electronic_permittivity": 2.78, "ionic_permittivity": 5.08, "refractive_index": 1.67, "principal_refractive_indices": [1.656, 1.665, 1.677], "birefringence": 0.022, "reflectance_below_the_gap": 0.062, "electronic_polarisability_Å3_per_formula_unit": 24.0, "static_permittivity_tensor": [[7.49, 0, 0.01], [0, 8.15, 0], [0.01, 0, 7.94]], "electronic_permittivity_tensor": [[2.78, 0, -0.01], [0, 2.74, 0], [-0.01, 0, 2.81]], "born_charges_e": [{"site": "Sr", "mean": 2.6, "tensor": [[2.64, 0.02, -0.14], [-0.15, 2.59, -0.12], [0.04, -0.03, 2.58]]}, {"site": "Mn1", "mean": 2.41, "tensor": [[2.34, -0.05, -0.08], [0.24, 2.36, -0.11], [-0.09, 0.13, 2.53]]}, {"site": "Mn2", "mean": 2.48, "tensor": [[2.59, 0.12, 0.14], [0.08, 2.39, -0.04], [0.01, 0.02, 2.46]]}, {"site": "P1", "mean": 3.48, "tensor": [[3.56, -0.26, -0.09], [0.23, 3.25, 0.1], [0.13, 0.04, 3.64]]}, {"site": "P2", "mean": 3.58, "tensor": [[3.34, -0.02, -0.09], [0.29, 3.63, -0.05], [-0.21, -0.03, 3.78]]}, {"site": "O1", "mean": -1.66, "tensor": [[-2.26, 0.44, -0.16], [0.35, -1.16, 0.17], [-0.27, 0.21, -1.56]]}, {"site": "O2", "mean": -1.63, "tensor": [[-1.47, -0.02, 0.32], [-0.23, -1.65, 0.49], [0.41, 0.45, -1.76]]}, {"site": "O3", "mean": -1.83, "tensor": [[-2.28, -1.08, 0.04], [-1.05, -2.13, 0.09], [0.03, 0.13, -1.08]]}, {"site": "O4", "mean": -1.81, "tensor": [[-1.52, 0.01, -0.28], [-0.14, -1.52, -0.41], [-0.45, -0.35, -2.38]]}, {"site": "O5", "mean": -1.7, "tensor": [[-1.49, -0.04, 0.06], [-0.02, -2.09, 0.71], [0.04, 0.59, -1.51]]}, {"site": "O6", "mean": -1.71, "tensor": [[-1.87, 0.29, 0.44], [0.12, -1.71, -0.45], [0.49, -0.48, -1.54]]}, {"site": "O7", "mean": -1.73, "tensor": [[-1.1, -0.17, -0.26], [-0.22, -1.48, -0.1], [-0.15, 0.08, -2.6]]}], "infrared_active_frequencies_cm-1": [76, 86, 97, 100, 106, 107, 111, 127, 128, 130, 138, 139, 153, 154, 162, 165, 174, 182, 183, 193, 200, 206, 210, 216, 220, 225, 235, 245, 248, 264, 275, 279, 280, 345, 367, 367, 371, 381, 388, 446, 458, 461, 482, 508, 509, 528, 530, 546, 555, 561, 564, 591, 606, 719, 728, 925, 929, 991, 994, 1023, 1027, 1058, 1067, 1084, 1086, 1124, 1131, 1164, 1170], "permittivity_that_each_adds": [0.02, 0.03, 0.06, 0.31, 0.14, 0.0, 0.01, 0.11, 0.16, 0.13, 0.04, 0.04, 0.14, 0.09, 0.13, 0.06, 0.18, 0.14, 0.14, 0.14, 0.03, 0.17, 0.03, 0.09, 0.02, 0.61, 0.23, 0.45, 0.0, 0.09, 0.0, 0.11, 0.12, 0.01, 0.0, 0.01, 0.0, 0.0, 0.01, 0.02, 0.01, 0.01, 0.01, 0.0, 0.02, 0.04, 0.0, 0.11, 0.04, 0.17, 0.02, 0.0, 0.01, 0.01, 0.01, 0.06, 0.09, 0.08, 0.0, 0.01, 0.02, 0.01, 0.05, 0.06, 0.05, 0.02, 0.04, 0.02, 0.06], "other_optical_frequencies_cm-1": [99, 118, 119, 129, 133, 143, 143, 158, 164, 173, 177, 183, 195, 195, 211, 215, 222, 230, 240, 244, 245, 247, 270, 271, 350, 356, 361, 362, 368, 397, 440, 458, 461, 470, 505, 505, 524, 533, 546, 552, 572, 579, 600, 604, 717, 728, 919, 921, 1006, 1012, 1032, 1039, 1055, 1067, 1094, 1126, 1136, 1138, 1158, 1213], "highest_polar_longitudinal_frequency_cm-1": 1230}, "ground_state": {"method": "r²SCAN+U", "program": "dft", "energy_above_hull_meV_per_atom": 0, "magnetic_order": "ferrimagnetic", "kind_of_order_is_decided_in_this_method": false}, "notes_on_the_results": {"notes": ["Of the 5.08 that the ions add to the mean permittivity, 0.61 comes from the vibration at 225 cm⁻¹ (kinetic energy 55% Mn and 40% O) and 0.45 from that at 245 cm⁻¹ (54% O and 38% Mn). The lowest vibration that adds 0.1 or more is at 100 cm⁻¹ (62% Sr, 20% Mn and 12% O), and adds 0.31. The polar vibrations' mean frequency, weighted by what each adds and taken over inverse squares, is 182 cm⁻¹. That leaves out those under 97 cm⁻¹, which together add only 0.05.", "The lowest optical vibration's kinetic energy is 58% Sr, 17% O and 15% Mn, and the highest one's 56% O and 44% P.", "The structure's symmetry forbids piezoelectricity.", "For comparison, the crystal was relaxed again and calculated wholly in PBEsol, with a U of 3.9 eV on Mn. Its volume there is the same. Its gap on the k-mesh is then 3.89 eV. That gives a mean electronic permittivity of 3.02 and a static one of 8.59, with the lowest vibration at 73 cm⁻¹. That relaxation, and any run in PBEsol with phonons or Berry phases, count in this record's times, but not in its values.", "The remaining notes are on the crystal's structure and ground state.", "The magnetic order is undecided, since the lowest states are too close to rank with confidence.", "The gap depends on the order: in r²SCAN+U and on the same k-points, another state, with opposed spins and no net moment, has a gap that is 0.10 eV wider."]}, "run_times": {"this_property": ["r²SCAN+U finite-difference Γ-point phonons with their ground state (44 atoms, 3×3×3 k-mesh, spin-polarised): 26 min on 16 vCPUs (AMD EPYC).", "r²SCAN+U single point with Berry-phase polarisation, 67 runs (44 atoms, 3×3×3 k-mesh, spin-polarised): 16 to 50 s each on 16 vCPUs (AMD EPYC), summing to 41 min.", "HSE06 single point (44 atoms, 6 k-points, spin-polarised): 51 s on 16 vCPUs (AMD EPYC).", "HSE06 DFPT permittivity and Born charges with their ground state (44 atoms, 6 k-points, further k-points of its own for the field's response, spin-polarised): 9.2 min on 32 vCPUs (AMD EPYC).", "PBEsol+U single point, 2 runs (44 atoms, spin-polarised): 15 s (3×3×3 k-mesh) and 29 s (72 k-points) on 16 vCPUs (AMD EPYC).", "PBEsol+U relaxation (44 atoms, 3×3×3 k-mesh, spin-polarised, 6 steps): 26 s on 16 vCPUs (AMD EPYC).", "PBEsol+U single point with band energies, 2 runs (44 atoms, 72 k-points, spin-polarised): 41 s (bands at 31 k-points) and 95 s (bands at 77 k-points) on 16 vCPUs (AMD EPYC).", "PBEsol+U DFPT Γ-point phonons, permittivity and Born charges with their ground state (44 atoms, 3×3×3 k-mesh, further k-points of its own for the field's response, spin-polarised): 6.5 min on 16 vCPUs (AMD EPYC).", "Together these used 26 vCPU-hours."]}}